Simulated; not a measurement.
{"title": "On bare β-Ga₂O₃(010), one Ga atom takes 3 Cl and then 1 DME", "sort": "ligand addition", "process": "A model of a step in thermal atomic layer etching. Materials and reagents are varied systematically, so this pair needn't be a known or workable etch.", "surface": "bare β-Ga₂O₃(010). The reacting atom is one of the top Ga atoms, chosen for its low coordination. It starts with 3 O as neighbours.", "notation": "Each energy is that of its equation's right side less the left, so it's negative where energy is released. What isn't in square brackets is a gas. DME is 1,2-dimethoxyethane.", "series": [{"series": "On oxides, a metal atom takes 3 Cl and then 1 DME", "what_changes": "the surface", "here": "bare β-Ga₂O₃(010)"}, {"series": "On bare β-Ga₂O₃(010), one Ga atom takes 3 Cl and then 1 of a neutral base", "what_changes": "the ligand", "here": "DME"}], "method": {"slab": "The slab was cut from the bulk crystal, with 6 planes, of which the lowest 2 are held. Its back is bare and relaxed. For this record DFT relaxed all but the 40 held atoms of the slab's 120 (Ga₄₈O₇₂), in a periodic cell of 11.59 by 12.21 Å at 104° (1.37 nm²) that is 27.5 Å high.", "dft": "Plane-wave PAW DFT in our DFT code, with a cutoff of 570 eV (around which the plane waves fade out), the Γ point alone, Gaussian smearing of 0.02 eV and a dipole correction. Each gas is one molecule in a box, at the same cutoff. Structures were converged on r²SCAN+rVV10's own forces, to 0.03 eV/Å unless a doubt says otherwise, by our optimiser, in which a learned potential only chooses the next point. Each energy is then a single point with a search for lower electronic states, magnetic ones included. The values in HSE06-D3(BJ), rev-vdW-DF2, RPBE and ωB97M-V are such single points on r²SCAN+rVV10's structures, and not those methods' own minima or saddles. RPBE has no dispersion term, so can put a state that dispersion binds, as it does a large adsorbed molecule, far too high.", "search": "Each changed surface was searched with the potential PET-MAD-S 1.6, learned from r²SCAN without spin, with D3(BJ) added, in 576 to 864 relaxations from random starts, short hot dynamics, ligands placed anew, hops of anions and hops of protons. Only forms in which every ligand is whole and bonded to the reacting atom, and no other metal atom has moved by over 1.6 Å, were counted. Those counts include a deeper search, from new starts and with more moves of anions, for the surface with 3 Cl on its Ga atom and 3 H on its O atoms, the surface with 3 Cl and 1 DME on its Ga atom and 3 H on its O atoms and the surface without its Ga atom and with 3 H in its place. Some of its starts had the Cl and OH where other ligands' searches had put them. The vacancy was also searched without the limit on moves, which gained 0.1 eV at most. Molecules' shapes and spins were searched with the learned potential OrbMol-v2. DFT relaxed the lowest one or few of each, and its own lowest is given. A lower form may exist.", "crystal": "The bulk crystal is Ga₂O₃ in the space group C2/m, relaxed in r²SCAN+rVV10, with a 7×7×4 mesh of k-points."}, "known_errors": ["This sort of step hasn't been checked against measurements on surfaces.", "A search with twice the effort and another seed led DFT to a form of one of the changed surfaces over 0.1 eV lower in 11 of 46 repeated cases (by up to 1.33 eV). Those repeats were made without any deeper search. On halides, slabs with 1.5 to 2.1 times the atoms changed 12 cases' energies by 0.076 eV on average (2.1% of their mean size), and by at most 0.22. VASP, on the same structures and where it found the same total moments, changed 26 cases' energies by 0.035 eV on average (1.3% of their mean size), and by at most 0.18. A finer k-mesh changed 24 cases' energies by 0.007 eV on average (0.2% of their mean size), and by at most 0.08.", "With two or more ligands on the atom, one search alone can miss a far lower form. ", "Molecules and crystals passed our check of the changes between like cases, against measured or tabulated enthalpies, which include the vibrations that these energies lack. r²SCAN+rVV10's mean errors, with their shares of the enthalpies' mean size, were 0.17 eV (5%) for 19 sublimations of halides, 0.10 eV (9%) for 13 gaseous dimers and adducts, 0.31 eV (33%) for 9 gas reactions that each exchange two to four F for Cl (half of it from InF₃ alone) and 0.33 eV (35%) for 4 reactions that form gaseous acetylacetonates. In the first two groups its values mostly lie above the enthalpies. On r²SCAN+rVV10's structures the four shares were 4, 8, 50 and 52% in HSE06-D3(BJ); 11, 10, 39 and 46% in rev-vdW-DF2; 43, 42, 41 and 53% in RPBE; 4, 5, 35 and 24% in ωB97M-V.", "Energies are electronic ones, extrapolated to no smearing, with no zero-point, thermal or entropy terms and no spin–orbit coupling. They hold for this slab and coverage, and the slab's size wasn't varied for this case.", "These are differences between minima. No barrier was calculated, nor any decomposition of the ligands, and each gas is the one written molecule, though some would condense or form larger ones."], "values": [{"quantity": "energy to take up the last ligand", "definition": "[the surface with 3 Cl on its Ga atom and 3 H on its O atoms] + DME → [the surface with 3 Cl and 1 DME on its Ga atom and 3 H on its O atoms]", "eV": {"r²SCAN+rVV10": -1.12, "HSE06-D3(BJ)": -0.93, "rev-vdW-DF2": -0.84, "RPBE": 0.72, "ωB97M-V": -1.22}, "agreement": "The 4 methods with dispersion agree on the sign, and span 0.38 eV, or 34% of r²SCAN+rVV10's value. RPBE, without dispersion, has the opposite sign to r²SCAN+rVV10."}, {"quantity": "energy for the atom to leave with its ligands", "definition": "[the surface with 3 Cl and 1 DME on its Ga atom and 3 H on its O atoms] → [the surface without its Ga atom and with 3 H in its place] + GaCl₃(DME)", "eV": {"r²SCAN+rVV10": 3.8, "HSE06-D3(BJ)": 3.72, "rev-vdW-DF2": 3.06, "RPBE": 0.62, "ωB97M-V": 3.78}, "agreement": "The 4 methods with dispersion agree on the sign, and span 0.74 eV, or 19% of r²SCAN+rVV10's value. RPBE, without dispersion, has the same sign as r²SCAN+rVV10."}, {"quantity": "energy of the whole removal from this site", "definition": "[the starting surface] + 3 HCl + DME → [the surface without its Ga atom and with 3 H in its place] + GaCl₃(DME)", "eV": {"r²SCAN+rVV10": -5.05, "HSE06-D3(BJ)": -5.0, "rev-vdW-DF2": -4.65, "RPBE": -4.33, "ωB97M-V": -5.02}, "agreement": "The 4 methods with dispersion agree on the sign, and span 0.40 eV, or 8% of r²SCAN+rVV10's value. RPBE, without dispersion, has the same sign as r²SCAN+rVV10."}, {"quantity": "energy of the whole removal from the bulk crystal", "definition": "[one Ga atom's share of the bulk crystal] + 3 HCl + DME → GaCl₃(DME) + 1.5 H₂O", "eV": {"r²SCAN+rVV10": -1.07, "HSE06-D3(BJ)": -1.13, "rev-vdW-DF2": -1.13, "RPBE": -1.4, "ωB97M-V": -1.09}, "agreement": "The 4 methods with dispersion agree on the sign, and span 0.06 eV, or 6% of r²SCAN+rVV10's value. RPBE, without dispersion, has the same sign as r²SCAN+rVV10."}], "notes": ["In the search for the surface with 3 Cl on its Ga atom and 3 H on its O atoms, the learned potential met a form 0.38 eV below its own lowest, in which a ligand was no longer bonded to the reacting atom, and which DFT didn't calculate. That form was passed over, so the state may be metastable.", "With 3 Cl, 1 of the surface's own O has changed site. That state's energy includes this, on which the methods can differ much.", "With 3 Cl, the Ga atom has moved 3.7 Å from its site, and is already partly removed.", "In the search for the surface with 3 Cl and 1 DME on its Ga atom and 3 H on its O atoms, the learned potential met a form 0.86 eV below its own lowest, in which a ligand was no longer bonded to the reacting atom, and which DFT didn't calculate. That form was passed over, so the state may be metastable.", "With 3 Cl and 1 DME, 1 of the surface's own O has changed site. That state's energy includes this, on which the methods can differ much.", "With 3 Cl and 1 DME, the Ga atom has moved 4.2 Å from its site, and is already partly removed.", "With 3 Cl and 1 DME, a ligand is mainly bonded to a neighbouring Ga atom.", "Around the vacancy, 1 of the surface's own O has changed site. That state's energy includes this, on which the methods can differ much."], "states": {"about": "All of these are r²SCAN+rVV10's, unless a key names another method. An atom's number is its place in the cell, and a bonded neighbour is any atom within about 1.3 times the sum of the covalent radii. A slab's gap and edges are those of the whole thin slab at its k-points, surface states and underside included, so they aren't the material's own. Where a molecule has no bound empty level, its LUMO is a state of its box. The dipole is the whole cell's, and is positive where its positive end is on top. Numbers differ from state to state. Positions are those of the reacting atom, its ligands and their bonded neighbours, or of the atoms around a vacancy, with the vacuum along +z.", "each": [{"state": "the starting surface", "formula": "Ga₄₈O₇₂", "bonded_neighbours_Å": {"Ga104": "O111 1.73, O116 1.79, O98 1.83"}, "bonds_that_tie_it_to_the_surface_Å": {"Ga104": [1.73, 1.79, 1.83]}, "bader_charges_e": {"Ga104": 1.85}, "gap_eV": {"r²SCAN+rVV10": 1.92, "HSE06-D3(BJ)": 3.11}, "band_edges_from_the_vacuum_eV": {"r²SCAN+rVV10": {"highest_filled": -6.41, "lowest_empty": -4.48}, "HSE06-D3(BJ)": {"highest_filled": -7.19, "lowest_empty": -4.08}}, "dipole_e_Å": 0.0, "positions_Å": "O98 4.44 11.78 12.22; Ga104 4.29 10.41 13.43; O111 2.68 9.92 13.80; O116 5.84 9.57 13.76"}, {"state": "the surface with 3 Cl on its Ga atom and 3 H on its O atoms", "formula": "Ga₄₈H₃O₇₂Cl₃", "other_starts_relaxed_by_dft_lie_higher_by_eV": [0.0, 0.07, 1.61, 1.69, 1.82, 1.85], "bonded_neighbours_Å": {"Ga104": "O112 1.86, O116 1.97, Cl126 2.23, Cl125 2.30, Cl123 2.35", "H121": "O111 0.97", "H122": "O98 0.97", "H124": "O118 1.02"}, "bonds_that_tie_it_to_the_surface_Å": {"Ga104": [1.86, 1.97]}, "ligands'_bonds_to_metal_atoms_Å": ["Cl: Cl123–Ga103 2.58, Cl123–Ga104 2.35", "Cl: Cl125–Ga102 2.33, Cl125–Ga104 2.30", "Cl: Cl126–Ga104 2.23, Cl126–Ga108 2.65"], "rise_from_its_starting_place_Å": 1.65, "bader_charges_e": {"Ga104": 1.8, "Cl123": -0.63, "Cl125": -0.58, "Cl126": -0.59, "sum over the ligands": -1.79}, "gap_eV": {"r²SCAN+rVV10": 2.03, "HSE06-D3(BJ)": 3.22}, "dipole_e_Å": -0.04}, {"state": "the surface with 3 Cl and 1 DME on its Ga atom and 3 H on its O atoms", "formula": "Ga₄₈C₄H₁₃O₇₄Cl₃", "other_starts_relaxed_by_dft_lie_higher_by_eV": [0.29, 0.29, 0.66, 0.81, 0.83, 1.85, 1.85, 1.97, 2.01], "bonded_neighbours_Å": {"Ga104": "O112 1.87, O116 1.93, O130 2.14, Cl142 2.24, Cl122 2.39, Cl124 2.65", "H121": "O111 0.97", "H123": "O118 1.07", "H125": "O98 0.99"}, "bonds_that_tie_it_to_the_surface_Å": {"Ga104": [1.87, 1.93]}, "ligands'_bonds_to_metal_atoms_Å": ["Cl: Cl122–Ga104 2.39, Cl122–Ga107 2.62", "Cl: Cl124–Ga102 2.23, Cl124–Ga104 2.65", "DME: O126–Ga108 2.06, O130–Ga104 2.14", "Cl: Cl142–Ga104 2.24"], "rise_from_its_starting_place_Å": 1.89, "bader_charges_e": {"Ga104": 1.88, "Cl122": -0.66, "Cl124": -0.63, "O126": -1.14, "O130": -1.15, "Cl142": -0.65, "sum over the ligands": -1.8}, "gap_eV": {"r²SCAN+rVV10": 2.03, "HSE06-D3(BJ)": 3.21}, "band_edges_from_the_vacuum_eV": {"r²SCAN+rVV10": {"highest_filled": -5.3, "lowest_empty": -3.28}, "HSE06-D3(BJ)": {"highest_filled": -6.11, "lowest_empty": -2.9}}, "dipole_e_Å": 0.84, "positions_Å": "O98 4.41 11.80 12.25; Ga102 7.14 12.98 13.80; Ga104 8.01 9.75 15.32; Ga107 11.41 7.79 13.48; Ga108 5.78 7.84 13.48; O111 11.71 11.97 14.91; O112 8.84 10.42 13.79; O116 6.61 9.38 14.05; O118 6.02 5.98 13.75; H121 11.20 12.62 15.40; Cl122 9.52 7.90 15.30; H123 7.07 5.84 13.88; Cl124 6.49 11.90 15.64; H125 5.39 11.73 12.44; O126 4.49 8.03 15.08; C127 3.86 9.31 15.24; C128 4.83 7.35 16.30; C129 6.30 7.47 16.63; O130 6.73 8.84 16.78; C131 6.53 9.38 18.09; H132 4.46 9.96 15.88; H133 3.82 9.77 14.25; H134 2.86 9.16 15.64; H135 4.58 6.30 16.14; H136 4.19 7.75 17.09; H137 6.52 6.92 17.55; H138 6.92 7.04 15.84; H139 7.13 8.82 18.82; H140 6.86 10.41 18.07; H141 5.47 9.32 18.35; Cl142 9.29 10.78 16.85"}, {"state": "DME", "formula": "C₄H₁₀O₂", "bader_charges_e": {"O5": -1.12}}, {"state": "the surface without its Ga atom and with 3 H in its place", "formula": "Ga₄₇H₃O₇₂", "other_starts_relaxed_by_dft_lie_higher_by_eV": [0.09, 0.23], "bonded_neighbours_Å": {"H120": "O98 0.98", "H121": "O110 0.97", "H122": "O115 0.97", "O98": "H120 0.98, Ga64 1.88, Ga88 1.96", "O115": "H122 0.97, Ga107 1.87, Ga86 2.17", "Ga85": "O99 1.89, O71 1.91, O93 1.95, O75 1.95, O114 1.97", "Ga88": "O109 1.82, O70 1.94, O98 1.96, O96 1.98, O113 2.21", "Ga86": "O111 1.84, O72 1.92, O94 2.00, O100 2.02, O115 2.17", "Ga101": "O109 1.77, O112 1.84, O99 1.89, O110 1.98", "O110": "H121 0.97, Ga103 1.92, Ga101 1.98", "Ga103": "O111 1.78, O97 1.87, O114 1.88, O110 1.92"}, "gap_eV": {"r²SCAN+rVV10": 1.98, "HSE06-D3(BJ)": 3.16}, "dipole_e_Å": 0.21, "positions_Å": "Ga85 4.27 -1.89 12.07; Ga86 -1.05 -1.86 12.46; Ga88 6.83 1.89 12.49; O98 7.34 0.01 12.24; Ga101 4.10 1.10 13.76; Ga103 1.73 -1.05 13.75; O110 2.80 0.09 14.86; O115 -2.55 -2.35 13.94; H120 8.28 -0.10 12.50; H121 2.26 0.84 15.15; H122 -1.97 -2.25 14.71"}, {"state": "GaCl₃(DME)", "formula": "GaC₄H₁₀O₂Cl₃", "other_starts_relaxed_by_dft_lie_higher_by_eV": [0.07], "bonded_neighbours_Å": {"Ga1": "O5 2.03, Cl4 2.13, Cl3 2.15, Cl2 2.15"}, "bader_charges_e": {"Ga1": 1.71, "Cl2": -0.61, "Cl3": -0.6, "Cl4": -0.59, "O5": -1.14, "O9": -1.12}, "homo_lumo_gap_eV": {"r²SCAN+rVV10": 5.5, "HSE06-D3(BJ)": 6.63}, "positions_Å": "Ga1 7.50 7.96 9.43; Cl2 6.09 7.05 10.78; Cl3 8.57 6.52 8.27; Cl4 6.85 9.80 8.56; O5 8.86 8.54 10.81; C6 9.49 7.47 11.55; C7 9.68 9.73 10.66; C8 10.79 9.54 9.66; O9 10.20 9.40 8.40; C10 11.10 8.94 7.42; H11 8.71 6.73 11.72; H12 10.30 7.03 10.97; H13 9.85 7.87 12.50; H14 9.00 10.50 10.32; H15 10.07 9.98 11.65; H16 11.45 10.43 9.70; H17 11.41 8.67 9.91; H18 11.92 9.65 7.27; H19 11.51 7.96 7.69; H20 10.53 8.84 6.49"}, {"state": "HCl", "formula": "HCl", "bonded_neighbours_Å": {"H1": "Cl2 1.28"}, "bader_charges_e": {"H1": 0.29, "Cl2": -0.29}}, {"state": "H₂O", "formula": "H₂O", "bonded_neighbours_Å": {"H1": "O2 0.96"}, "bader_charges_e": {"H1": 0.57, "O2": -1.14}}]}, "run_times": ["r²SCAN+rVV10 relaxation in our DFT code, with the learned potential PET-MAD choosing the steps, 24 runs (120 to 142 atoms): 52 to 201 s each on 16 vCPUs (AMD EPYC, AMD EPYC 9755, Intel Xeon, Intel Xeon 6975P-C).", "r²SCAN+rVV10 single point in our DFT code, with a search for lower electronic states, 24 runs (120 to 142 atoms): 66 to 282 s each on 16 vCPUs (AMD EPYC, AMD EPYC 9755, Intel Xeon, Intel Xeon Platinum 8488C).", "search for low forms with the learned potential PET-MAD and D3(BJ), 23 runs (122 to 150 atoms): 727 to 6,016 s each on 16 vCPUs (AMD EPYC, Intel Xeon).", "search for low forms with the learned potential PET-MAD and D3(BJ) (120 atoms): 2,287 s on 32 vCPUs (AMD EPYC).", "rev-vdW-DF2 single point in our DFT code, with a search for lower electronic states, 5 runs (120 to 142 atoms): 42 to 152 s each on 16 vCPUs (AMD EPYC, Intel Xeon).", "RPBE single point in our DFT code, with a search for lower electronic states, 5 runs (120 to 142 atoms): 30 to 53 s each on 16 vCPUs (AMD EPYC, Intel Xeon).", "HSE06-D3(BJ) single point in our DFT code, with a search for lower electronic states, 2 runs (120 to 122 atoms): 12 to 14 s each on one H200.", "ωB97M-V single point in our DFT code, with a search for lower electronic states, 2 runs (120 to 122 atoms): 27 to 41 s each on one H200.", "HSE06-D3(BJ) single point in our DFT code, with a search for lower electronic states (126 atoms): 613 s on 16 vCPUs (Intel Xeon).", "ωB97M-V single point in our DFT code, with a search for lower electronic states (126 atoms): 1,811 s on 16 vCPUs (Intel Xeon).", "HSE06-D3(BJ) single point in our DFT code, with a search for lower electronic states, 2 runs (122 to 142 atoms): 18 to 21 s each on one H100.", "ωB97M-V single point in our DFT code, with a search for lower electronic states, 2 runs (122 to 142 atoms): 35 to 39 s each on one H100.", "search for a molecule's low forms with the learned potential OrbMol-v2, 4 runs (2 to 20 atoms): 8 to 58 s each on 8 vCPUs (AMD EPYC, Intel Xeon).", "r²SCAN+rVV10 relaxation of a molecule in our DFT code, with the learned potential OrbMol-v2 choosing the steps, 5 runs (2 to 20 atoms): 13 to 54 s each on 16 vCPUs (AMD EPYC).", "r²SCAN+rVV10 single point of a molecule in our DFT code, with a search for lower electronic states, 3 runs (2 to 16 atoms): 32 to 47 s each on 8 vCPUs (AMD EPYC).", "rev-vdW-DF2 single point of a molecule in our DFT code, with a search for lower electronic states, 3 runs (2 to 16 atoms): 18 to 30 s each on 8 vCPUs (AMD EPYC).", "RPBE single point of a molecule in our DFT code, with a search for lower electronic states, 3 runs (2 to 16 atoms): 9 to 15 s each on 8 vCPUs (AMD EPYC).", "HSE06-D3(BJ) single point of a molecule in our DFT code, with a search for lower electronic states (16 atoms): 13 s on one H200.", "ωB97M-V single point of a molecule in our DFT code, with a search for lower electronic states (16 atoms): 20 s on one H200.", "r²SCAN+rVV10 single point of a molecule in our DFT code, with a search for lower electronic states, 2 runs (20 atoms): 57 to 67 s each on 16 vCPUs (Intel Xeon 6975P-C).", "rev-vdW-DF2 single point of a molecule in our DFT code, with a search for lower electronic states (20 atoms): 36 s on 16 vCPUs (Intel Xeon 6975P-C).", "RPBE single point of a molecule in our DFT code, with a search for lower electronic states (20 atoms): 95 s on 16 vCPUs (Intel Xeon).", "HSE06-D3(BJ) single point of a molecule in our DFT code, with a search for lower electronic states (20 atoms): 11 s on one H100.", "ωB97M-V single point of a molecule in our DFT code, with a search for lower electronic states (20 atoms): 21 s on one H100.", "HSE06-D3(BJ) single point of a molecule in our DFT code, with a search for lower electronic states, 2 runs (2 to 3 atoms): 17 to 20 s each on 8 vCPUs (AMD EPYC).", "ωB97M-V single point of a molecule in our DFT code, with a search for lower electronic states, 2 runs (2 to 3 atoms): 60 to 66 s each on 8 vCPUs (AMD EPYC).", "r²SCAN+rVV10 single point of the bulk crystal in our DFT code, with a search for lower electronic states (10 atoms): 12 s on 16 vCPUs (AMD EPYC).", "rev-vdW-DF2 single point of the bulk crystal in our DFT code, with a search for lower electronic states (10 atoms): 10 s on 16 vCPUs (AMD EPYC).", "RPBE single point of the bulk crystal in our DFT code, with a search for lower electronic states (10 atoms): 10 s on 16 vCPUs (AMD EPYC).", "HSE06-D3(BJ) single point of the bulk crystal in our DFT code, with a search for lower electronic states (10 atoms): 19 s on one H100.", "ωB97M-V single point of the bulk crystal in our DFT code, with a search for lower electronic states (10 atoms): 25 s on one H100."]}